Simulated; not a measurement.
{"formula": "Li6OCl4", "space_group": "R-3c", "property": "relaxed structure and formation energy", "method": {"name": "r²SCAN", "program": "dft", "known_error": "On oxides and halides in our tests, it missed measured formation enthalpies by 0.07 eV per atom and volumes by 1% on average. Its competing phases and elements may have used any of our builds. Put on one zero, their energies agreed within 0.13 meV per atom in nine of ten, but about one magnetic run in fifty ended in another state."}, "notes": ["A learned potential took the relaxation's first steps, and DFT finished it. No distortion of lower symmetry was looked for, except any that an order of spins or orbitals brings, so the crystal may be unstable against one.", "The hull is built from a list of measured and predicted phases of these elements, in the same method. Most of those were relaxed by a learned potential and then loosely by DFT, which in a few left the potential's cell as it was.", "A label such as Cl1 counts that element's sites, in the structure's order.", "The formation energy is relative to bcc Li, O₂ molecules and Cl₂ molecules.", "Our list of phases has no other structure of this formula, so none was compared.", "The gap in r²SCAN is typically 20 to 30% too narrow, by our tests."], "structure": {"cell": {"a": 9.797, "c": 12.017}, "sites": [["Li", "36f", 0.0339, 0.1701, 0.4075], ["O", "6b", 0, 0, 0], ["Cl", "6a", 0, 0, 0.25], ["Cl", "18e", 0.3534, 0, 0.25]], "relaxed_in": "r²SCAN", "before_relaxation": {"source": "a guess, made by putting other elements into another crystal's structure, and relaxing or resizing it with learned potentials", "space_group": "R-3c", "cell": {"a": 9.873, "c": 12.116}, "sites": [["Li", "36f", 0.0373, 0.17, 0.4085], ["O", "6b", 0, 0, 0], ["Cl", "6a", 0, 0, 0.25], ["Cl", "18e", 0.3538, 0, 0.25]]}}, "values": {"formation_energy_eV_per_atom": -1.999, "energy_above_hull_meV_per_atom": 48, "cohesive_energy_eV_per_atom": 3.59, "band_gap_eV": 4.97, "gap_is_direct": false, "least_direct_gap_eV": 4.99, "density_g_per_cm3": 1.99, "volume_Å3_per_atom": 15.13, "magnetic_order": "none", "dimensions_of_bonding": 3, "is_polar": false, "nearest_neighbours_Å": {"Li–O": 1.89, "Li–Cl": 2.43}, "neighbours": {"Li": "1 O at 1.89 Å, 5 Cl at 2.43 to 2.96 Å and 4 Li (2 at 2.65 and 2 at 2.70 Å) [LiOCl₅ octahedron, uneven bonds, angles 82 to 99°]", "O": "6 Li at 1.89 Å", "Cl1": "6 Li at 2.43 Å", "Cl2": "8 Li at 2.54 to 2.96 Å"}, "lowest_mixture_of_other_formulas": [{"formula": "LiCl", "space_group": "Fm-3m", "share_of_atoms": 0.727, "formation_energy_eV_per_atom": -2.071, "structure_is_from": "the Materials Project"}, {"formula": "Li2O", "space_group": "Fm-3m", "share_of_atoms": 0.273, "formation_energy_eV_per_atom": -1.982, "structure_is_from": "the Materials Project"}], "energy_above_that_mixture_meV_per_atom": 48}, "notes_on_the_results": {"notes": ["Through its 1 O and 5 Cl, Li shares faces with 5 Li, edges with 4 Li, and corners with 15 Li (Li–O/Cl–Li 119 to 180°).", "The relaxed crystal is itself among the listed phases, one built by analogy with a form of Rb₆OCl₄.", "No moments survive from a start with parallel spins.", "The band gap is indirect, from the zone-boundary point k = (0, 0.5, 1) to Γ. The least direct gap lies at Γ. Here k is in the reciprocal axes of the conventional cell."]}, "run_times": {"relaxation_and_ground_state": ["The learned potential PET-MAD, first guess at the structure, which DFT may not use (22 atoms): 19 s on 4 vCPUs (Intel Xeon).", "r²SCAN single point, 2 runs (22 atoms): 15 s (32 k-points, spin-polarised) and 15 s (108 k-points) on 4 vCPUs (Intel Xeon).", "r²SCAN relaxation (22 atoms, 32 k-points, 6 steps): 14 s on 4 vCPUs (Intel Xeon).", "r²SCAN single point with band energies (22 atoms, 32 k-points, bands at 42 k-points): 10 s on 16 vCPUs (Intel Xeon).", "r²SCAN single point with band energies (22 atoms, 32 k-points, bands at 20 k-points): 17 s on 4 vCPUs (Intel Xeon).", "Together these used 8.0 vCPU-minutes."]}}